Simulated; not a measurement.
{"formula": "Sr2SiO4", "space_group": "P2_1/c", "property": "point defect", "of": {"defect": "interstitial O"}, "method": {"name": "r²SCAN supercell at one k-point, searched from several starting structures in PBEsol, corrected for its size, and set against HSE06's band edges, with the energies of the states that are stable or nearly so from a larger supercell of 252 atoms", "program": "VASP 6.6.1, with our DFT code for the band edges and the permittivity, and pydefect 0.10.1 for the correction", "known_error": "This sort of defect wasn't checked systematically, but donors' levels deeper than 0.1 eV were 0.4 eV from measured ones on average, and anion vacancies' 0.6 eV; formation energies were 0.5 eV off for Schottky and Frenkel pairs, nearly all in halides, and a like calculation of neutral oxygen vacancies was 0.8 eV off; those tests had no larger supercell."}, "notes": ["Charges from +2 to −2 were calculated, in a supercell of 112 atoms whose images lie 12.1 Å apart. There, at one mean-value k-point, away from Γ, VASP relaxed 62 defect structures with PBEsol, and then, with r²SCAN, the best at each charge that the defect held. A relaxation stops, often at its first step in the second functional, once it is predicted to gain under 4 meV more in the first or 8 meV in the second, and that gain is counted. One that runs out of steps may have up to 50 meV left. The size correction (after Kumagai and Oba) uses a static permittivity of 9.8 to 14.8 by axis.", "The remaining notes are on the crystal's structure and ground state.", "The gap in r²SCAN is typically 20 to 30% too narrow, by our tests."], "caution": "Some of these results are doubtful; see the notes after them.", "values": {"host_band_gap_eV": 6.34, "stable_charges": [1, 0, -1, -2], "further_charges_may_be_stable": true, "transition_levels": [{"charges": "+1/0", "above_valence_band_eV": 0.93, "below_conduction_band_eV": 5.41}, {"charges": "0/-1", "above_valence_band_eV": 2.82, "below_conduction_band_eV": 3.52}, {"charges": "-1/-2", "above_valence_band_eV": 2.94, "below_conduction_band_eV": 3.4}], "formation_energy_with_fermi_level_at_valence_band_top_eV": {"+1": 1.63, "0": 2.56, "-1": 5.38, "-2": 8.32}, "formation_energy_with_fermi_level_in_mid_gap_eV": 1.98, "growth_for_these_energies": {"favours_the_defect": "most", "chemical_potentials_from_elements_at_0_K_eV": {"O": -1.1}, "in_equilibrium_with": ["O₂ gas at 1000 K and 1 bar"]}, "opposite_growth": {"chemical_potentials_from_elements_at_0_K_eV": {"O": -5.34}, "in_equilibrium_with": ["solid SrO from the Materials Project", "solid SrSi from the Materials Project"], "adds_to_formation_energy_eV": 4.24}, "unpaired_electrons": {"+1": 1, "0": 0, "-1": 1, "-2": 0}, "capture_of_a_carrier": {"charge_before": -1, "captures": "electron", "zero_phonon_line_eV": 3.39, "relaxation_energy_eV": 2.07, "mean_phonon_energy_meV": 72, "huang_rhys_factor": 28.8, "classical_barrier_to_nonradiative_capture_eV": 0.21, "emission_peak_if_radiative_eV": 1.33, "emission_width_at_300_K_eV": 0.97}}, "structure": {"cell": {"a": 5.672, "b": 7.089, "c": 11.007, "beta": 117.84}, "sites": [["Sr", "4e", 0.0296, 0.0004, 0.3026], ["Sr", "4e", 0.3135, 0.1579, 0.0767], ["Si", "4e", 0.3394, 0.7212, 0.0812], ["O", "4e", 0.155, 0.6773, 0.6411], ["O", "4e", 0.2428, 0.6817, 0.4291], ["O", "4e", 0.2908, 0.0042, 0.5699], ["O", "4e", 0.3459, 0.2307, 0.8222]], "relaxed_in": "r²SCAN", "starting_structure": "a calculated one from the Materials Project"}, "ground_state": {"method": "r²SCAN", "program": "our DFT code", "energy_above_hull_meV_per_atom": 0, "magnetic_order": "none"}, "notes_on_the_results": {"notes": ["Aligned by the mean electrostatic potential, HSE06's valence-band top lies 0.79 eV below r²SCAN's, and its conduction-band bottom 0.13 eV above r²SCAN's, whose gap is 5.41 eV with the supercell's settings. Unless it is said below, a deep level stays put while those edges move, so its depth changes by that edge's shift.", "With r²SCAN, VASP also relaxed the states that are stable or nearly so in a larger supercell, of 252 atoms whose images lie 15.3 Å apart, and corrected them likewise. That changed their energies by −0.12 eV at +2, −0.05 eV at +1, −0.02 eV at 0, 0.00 eV at −1 and +0.05 eV at −2. The results include those changes, while the structures, the relaxation that follows a capture and any other state's energy are the first cell's. Counting from the valence-band top, the first cell alone gave (+2/+1) at 0.19 eV; (+1/0) at 0.91 eV; (0/−1) at 2.80 eV; (−1/−2) at 2.89 eV. Not all of that is settled.", "At a charge of −2, it has 1 Si at 1.69 Å and 3 Sr at 2.34 to 2.44 Å, and one O atom has moved 1.3 Å away from it. At a charge of −1, with one unpaired electron and 89% of the atoms' spin on two O, it has 1 Si at 1.71 Å, 1 O at 2.04 Å and 2 Sr at 2.40 to 2.48 Å, and one O atom has moved 1.0 Å away from it. At a charge of 0, it has 1 O at 1.47 Å, and one O atom has moved 0.7 Å away from it. At a charge of +1, with one unpaired electron and 74% of the atoms' spin on three O, it has 1 O at 1.43 Å. At a charge of +2, it has 1 O at 1.43 Å.", "From its element at 0 K, whatever else that would form, it costs 1.10 eV less.", "At a charge of −1 the defect can capture an electron from the conduction-band bottom, which frees 3.39 eV. The atoms then move, by 5.0 amu^½ Å in mass-weighted distance, and give 2.07 eV to phonons, so the emission peaks at 1.33 eV. Of that relaxation, 0.46 eV is the correction for the cell's size, mostly for the ions' polarisation beyond it. The motion and its forces are only those within the cell. By the forces that set off that motion, the phonons' mean energy is 72 meV, and so the Huang–Rhys factor is 29. That makes the band 0.91 eV wide at half its height in the cold, and 0.97 eV at 300 K. The two states' parabolas cross 0.21 eV up, which is the classical barrier to capture without light. Any error in HSE06's gap passes into these energies. Stiff modes rule the phonons' mean energy, so the Huang–Rhys factor is a lower bound. In our tests in GaN, this method's emission peaks were 0.15 to 0.9 eV too low.", "At a charge of −2 at least one starting structure didn't settle, or rearranged the whole cell, and is left out.", "At a charge of +2, but for the move of the valence-band top to HSE06's, holes are bound hardly more deeply than in the perfect crystal, if at all, and may lie on the host. So that charge isn't counted. Whether a charge more positive than +1 is stable isn't known, since that turns on an energy that this method can't give.", "These numbers aren't settled, and are only for information. With the Fermi level at the valence-band top, the formation energy came out at 1.36 eV at a charge of +2. Counted from the valence-band top, the runs put the level (+2/+1) at 0.27 eV.", "O₂ is taken as no richer than at 1000 K and 1 bar, and all else is at 0 K. With the Fermi level less than 2.18 eV below the conduction-band bottom its energy is below zero, so it would form until it had pushed the Fermi level back.", "By this method, the last hole at a charge of +1 is bound hardly more deeply, if at all, than one that traps itself in the perfect crystal, which gains 1.06 eV with its self-interaction avoided. So it may belong or pass to the host, and that charge may not be stable. The charge −1 is stable by only 0.06 eV, which is within this method's error, so it may not be stable at all. Each charge's spin was chosen at a k-point that splits degenerate levels, and in PBEsol unless another came close there, so a higher one may be the true one. Only its likeliest places were calculated, so a lower one may have been missed. Only the nearest neighbours are listed, so longer bonds may be left out. HSE06 often makes so wide a gap too narrow, by a few tenths of an eV or, in the widest, by over 2 eV, so levels may lie further from one edge or both than is given, and one just inside the true gap may be missed. The edges' error also passes into the formation energies of charged states, and of those with a shallow or localised carrier."]}, "run_times": {"this_property": ["Our DFT code, r²SCAN single point (28 atoms, 24 k-points): 17 s on 4 vCPUs (AMD EPYC).", "Our DFT code, HSE06 single point with band energies (28 atoms, 18 k-points, bands at 6 k-points): 2.5 min on 16 vCPUs (AMD EPYC).", "Our DFT code, r²SCAN single point with band energies (28 atoms, 48 k-points, bands at 4 k-points): 12 s on 16 vCPUs (AMD EPYC).", "Our DFT code, r²SCAN DFPT Γ-point phonons, permittivity and Born charges with their ground state (28 atoms, 24 k-points, further k-points of its own for the field's response): 69 s on 16 vCPUs (AMD EPYC).", "pydefect, finite-size charge corrections, 51 runs: 2 to 4 s each on 4 vCPUs, summing to 2.0 min.", "Its runs, timed or not, include those on the perfect crystal, and any on an element, but not those behind its hull of competing phases."]}}